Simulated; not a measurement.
{"material": "amorphous Si₃₈Al₃₇Ca₂₅ oxide", "family": "silicate glasses and oxynitrides", "design": {"base": "Al", "second": "Si", "second_percent": 38, "third": "Ca", "third_percent": 25, "fourth": null, "fourth_percent": 0, "nitrogen": 0}, "nominal_atomic_percent": {"Al": 14.42, "Ca": 9.75, "O": 61.01, "Si": 14.81}, "method": "One cell of this glass, which learned potentials quenched from the melt and DFT then relaxed. One cell's values scatter about the glass's. Springs kept the hot anions from pairing. So fast a quench leaves more disorder than a real glass has, and the composition may really crystallise or unmix. VASP then calculated the cells in r²SCAN+rVV10 at one k-point, without spin. A learned potential proposes how the ions follow a strain or a field, and directions in which it slides are pinned. That can leave one cell's modulus a fifth too high. The moduli are Voigt's averages, an upper bound. Neighbours are counted within 1.32 times the cation's usual distance to its three nearest anions, and their means are over the cations. The mean bond length averages each kind of bond's median. The formation energy is from the elements' crystals and molecules, with no correction. The electrons' responses are plain r²SCAN's. The spectrum is of independent electrons on a finer mesh, with the empty bands raised by HSE06's shift. Tauc's line is fitted where α is 30,000 to 200,000 per cm, and no gap is given where it ends well below the cells' lowest transitions. The index is at 633 nm, from ε∞ in a finite field, with that spectrum's dispersion.", "check_against_measurements": {"summary": "Against measurements on dense films and bulk glasses of oxides and oxynitrides, this method's mean error, and its root-mean-square error in a change, were: density 1% low and 5% (45 cases); Young's modulus 18% low and 21% (29 cases); index 1% high and 3% (34 cases); dielectric constant κ 3% low and 37% (76 cases); Tauc gap 13% low and 23% (31 cases, and 1 with no value). Over amorphous materials of all sorts, they were 1% high and 2% for 50 bond lengths, and 1% high and 13% for 53 coordination numbers. No formation energy or thermal conductivity was compared.", "properties": {"density": {"bar": "met", "least_change_taken_as_resolved": "12%"}, "Young's modulus": {"bar": "missed, with an error in a change of 21% (23% among films), against a bar of 11% and 64% for predicting no change", "least_change_taken_as_resolved": "26%"}, "refractive index": {"bar": "missed, with an error in a change of 4.1% among films, against a bar of 3.5% and 19% for predicting no change", "least_change_taken_as_resolved": "7%"}, "dielectric constant κ": {"bar": "missed, with an error in a change of 37% (45% among films), against a bar of 15% and 90% for predicting no change", "least_change_taken_as_resolved": "45%"}, "Tauc gap": {"bar": "missed, with an error in a change of 23%, against a bar of 9% and 39% for predicting no change", "least_change_taken_as_resolved": "26%"}, "mean bond length": {"bar": "missed, with an error in a change of 2.7% among films, against a bar of 2% and 22% for predicting no change", "least_change_taken_as_resolved": "4%"}, "mean coordination number": {"bar": "missed, with an error in a change of 13% (15% among films), against a bar of 10% and 69% for predicting no change", "least_change_taken_as_resolved": "17%"}}}, "atoms_in_the_cell": {"Al": 14, "Ca": 9, "O": 60, "Si": 15}, "density_g_per_cm3": 2.567, "youngs_modulus_gpa": 69.953, "mean_coordination": 4.526, "mean_bond_length_angstrom": 1.926, "formation_energy_ev_per_atom": -3.169, "bulk_modulus_gpa": 50.344, "shear_modulus_gpa": 27.575, "failures": [], "structure_from_the_learned_potential": {"cubic_cell_side_angstrom": 11.123, "positions_angstrom": {"Al": [[7.959, 5.872, 10.314], [10.611, 4.706, 3.694], [3.272, 5.865, 6.854], [3.597, 8.637, 8.555], [8.705, 6.806, 4.169], [6.959, 10.411, 6.04], [10.414, 4.328, 0.817], [9.358, 8.212, 6.667], [3.886, 1.173, 2.064], [1.185, 6.34, 1.569], [3.797, 6.126, 3.59], [9.748, 7.546, 1.054], [3.783, 8.181, 1.936], [8.3, 10.465, 0.41]], "Ca": [[6.157, 7.65, 7.616], [0.336, 9.98, 11.085], [6.799, 6.423, 1.87], [0.984, 7.1, 5.071], [9.826, 0.174, 7.411], [0.35, 6.147, 9.524], [9.744, 9.84, 3.464], [8.024, 2.948, 4.483], [3.271, 1.85, 4.993]], "O": [[3.941, 7.346, 7.413], [3.313, 1.194, 0.43], [7.287, 0.168, 4.529], [1.589, 9.388, 4.142], [5.102, 8.432, 9.518], [0.425, 4.405, 5.167], [3.047, 5.925, 5.102], [8.971, 2.1, 8.636], [0.276, 10.331, 8.725], [6.569, 3.174, 2.161], [7.523, 2.259, 10.921], [0.859, 5.056, 0.419], [10.687, 10.374, 5.528], [9.327, 0.47, 10.616], [6.515, 9.298, 3.084], [0.376, 6.114, 3.109], [1.503, 8.983, 6.623], [6.917, 7.003, 4.254], [3.933, 2.762, 2.848], [4.102, 4.475, 7.493], [2.674, 0.489, 3.128], [1.913, 8.282, 9.114], [6.193, 0.158, 7.288], [6.719, 9.966, 11.001], [2.85, 6.668, 2.151], [8.33, 9.622, 6.827], [7.282, 7.423, 10.838], [1.97, 0.4, 5.827], [4.168, 1.753, 7.188], [5.905, 9.017, 5.649], [5.796, 3.109, 4.66], [3.099, 2.792, 9.355], [9.863, 7.818, 5.039], [10.643, 7.947, 7.876], [9.278, 5.655, 9.037], [5.071, 5.133, 2.98], [9.366, 5.88, 0.459], [2.705, 9.471, 1.694], [4.507, 7.817, 3.602], [5.443, 0.49, 2.478], [10.019, 3.138, 10.755], [10.794, 3.752, 7.66], [9.419, 9.14, 0.43], [8.888, 7.563, 2.579], [5.044, 3.072, 0.008], [1.498, 5.613, 7.292], [9.368, 2.042, 6.104], [6.871, 5.774, 8.747], [4.994, 0.992, 9.506], [6.985, 4.823, 0.234], [0.339, 10.562, 2.166], [10.29, 3.639, 2.399], [2.065, 3.088, 6.804], [3.816, 10.272, 8.001], [0.383, 7.659, 0.717], [8.254, 4.182, 7.025], [5.17, 7.976, 0.96], [8.98, 5.103, 4.243], [8.109, 11.067, 2.09], [8.229, 6.852, 6.844]], "Si": [[5.966, 8.297, 4.219], [4.789, 0.422, 7.999], [9.356, 3.029, 7.344], [8.184, 5.581, 7.838], [5.318, 3.523, 3.21], [6.068, 8.519, 10.822], [9.006, 2.017, 10.294], [4.081, 1.986, 10.401], [0.878, 4.207, 6.678], [0.795, 8.96, 8.114], [3.404, 3.072, 7.787], [1.168, 10.224, 5.553], [6.774, 10.92, 3.001], [1.797, 10.304, 2.758], [6.55, 3.313, 0.516]]}}, "structure_relaxed_by_dft": {"cubic_cell_side_angstrom": 11.109, "positions_angstrom": {"Al": [[7.949, 5.864, 10.297], [10.598, 4.697, 3.68], [3.272, 5.858, 6.846], [3.601, 8.621, 8.546], [8.693, 6.798, 4.164], [6.958, 10.411, 6.038], [10.407, 4.322, 0.806], [9.353, 8.197, 6.664], [3.871, 1.18, 2.064], [1.193, 6.335, 1.562], [3.794, 6.12, 3.581], [9.738, 7.544, 1.045], [3.779, 8.173, 1.932], [8.299, 10.46, 0.408]], "Ca": [[6.158, 7.661, 7.595], [0.342, 9.977, 11.074], [6.808, 6.416, 1.867], [0.987, 7.089, 5.059], [9.814, 0.167, 7.421], [0.339, 6.137, 9.513], [9.74, 9.821, 3.471], [8.007, 2.934, 4.48], [3.252, 1.846, 4.981]], "O": [[3.948, 7.337, 7.4], [3.283, 1.181, 0.434], [7.275, 0.184, 4.525], [1.587, 9.37, 4.14], [5.103, 8.418, 9.506], [0.408, 4.41, 5.161], [3.047, 5.905, 5.094], [8.943, 2.094, 8.619], [0.291, 10.315, 8.715], [6.566, 3.17, 2.166], [7.503, 2.241, 10.908], [0.862, 5.054, 0.413], [10.679, 10.358, 5.537], [9.328, 0.471, 10.598], [6.513, 9.296, 3.078], [0.377, 6.108, 3.1], [1.501, 8.947, 6.615], [6.911, 7.007, 4.261], [3.927, 2.769, 2.845], [4.095, 4.469, 7.493], [2.674, 0.482, 3.134], [1.922, 8.259, 9.111], [6.2, 0.158, 7.298], [6.719, 9.966, 10.983], [2.854, 6.659, 2.143], [8.322, 9.606, 6.82], [7.284, 7.418, 10.827], [1.992, 0.385, 5.837], [4.162, 1.746, 7.176], [5.893, 9.03, 5.639], [5.789, 3.112, 4.668], [3.078, 2.781, 9.344], [9.856, 7.805, 5.033], [10.625, 7.931, 7.885], [9.262, 5.637, 9.018], [5.081, 5.138, 2.979], [9.361, 5.876, 0.451], [2.693, 9.457, 1.683], [4.498, 7.813, 3.6], [5.434, 0.504, 2.474], [9.988, 3.154, 10.721], [10.77, 3.749, 7.647], [9.415, 9.135, 0.423], [8.874, 7.553, 2.573], [5.023, 3.062, 0.024], [1.495, 5.612, 7.281], [9.359, 2.027, 6.091], [6.851, 5.776, 8.734], [4.978, 0.993, 9.501], [6.984, 4.808, 0.228], [0.329, 10.551, 2.174], [10.285, 3.626, 2.385], [2.057, 3.085, 6.793], [3.811, 10.255, 7.992], [0.388, 7.656, 0.716], [8.228, 4.169, 7.01], [5.172, 7.973, 0.966], [8.963, 5.094, 4.225], [8.107, 11.061, 2.083], [8.221, 6.842, 6.827]], "Si": [[5.956, 8.299, 4.213], [4.784, 0.422, 7.994], [9.336, 3.021, 7.328], [8.162, 5.57, 7.821], [5.314, 3.527, 3.215], [6.067, 8.515, 10.812], [8.987, 2.015, 10.275], [4.058, 1.979, 10.395], [0.872, 4.206, 6.669], [0.802, 8.936, 8.111], [3.398, 3.063, 7.778], [1.177, 10.203, 5.558], [6.769, 10.92, 2.993], [1.792, 10.289, 2.758], [6.536, 3.303, 0.518]]}}, "run_times": ["melt and quench on the learned potential PET-MAD-S 1.6, 6 runs (97 to 105 atoms): 4,331 to 4,930 s each on 4 vCPUs (AMD EPYC).", "r²SCAN+rVV10 relaxation in VASP, 6 runs (97 to 105 atoms): 235 to 1,511 s each on 16 vCPUs (AMD EPYC, Intel Xeon).", "r²SCAN response to a field in VASP, 4 runs (100 to 105 atoms): 984 to 1,825 s each on 16 vCPUs (AMD EPYC, Intel Xeon).", "r²SCAN+rVV10 force constants in VASP, 4 runs (100 to 105 atoms): 489 to 940 s each on 16 vCPUs (AMD EPYC, Intel Xeon).", "r²SCAN+rVV10 elastic constants in VASP, 6 runs (97 to 105 atoms): 611 to 1,204 s each on 16 vCPUs (AMD EPYC, Intel Xeon).", "HSE06 levels in VASP, 4 runs (100 to 105 atoms): 128 to 273 s each on 16 vCPUs (AMD EPYC, Intel Xeon).", "r²SCAN optical spectrum in VASP, 4 runs (100 to 105 atoms): 610 to 697 s each on 16 vCPUs (AMD EPYC, Intel Xeon).", "r²SCAN response to a field in VASP (again, by damped steps, as the Born charges had missed their sum rule) (105 atoms): 2,657 s on 16 vCPUs (AMD EPYC)."]}